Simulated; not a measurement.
{"formula": "Pb2MgWO6", "space_group": "Fm-3m", "property": "effective masses", "method": {"name": "r²SCAN without spin–orbit coupling or phonons, as the bare bands' conductivity masses, averaged over each edge's carriers at 300 K", "program": "The DFT code and BoltzTraP2 26.3.1", "known_error": "In our tests against HSE06 with spin–orbit coupling, r²SCAN's mean masses were 8% off for the electrons of 12 semiconductors and 13% off for the holes of nine, which were mostly too light."}, "notes": ["The distance to the next band is the least at one k-point, among the states within 0.1 eV of the edge.", "Spin–orbit coupling on its heavy atoms can change the masses markedly.", "The remaining notes are on the crystal's structure and ground state.", "A real form can lie above another if it is made at high pressure or temperature. DFT can also misrank two forms, as r²SCAN puts rutile above anatase, and hcp Co above bcc.", "The gap in r²SCAN is typically 20 to 30% too narrow, by our tests."], "values": {"electron_mass_mₑ": 1.3, "electron_density_of_states_mass_mₑ": 2.7, "effective_density_of_conduction_states_at_300_K_per_cm3": 1.1e+20, "conduction_bottom_at": "Γ", "distance_to_the_next_conduction_band_eV": 0.0, "hole_mass_mₑ": 0.53, "hole_density_of_states_mass_mₑ": 1.2, "effective_density_of_valence_states_at_300_K_per_cm3": 3.3e+19, "valence_top_at": "X", "distance_to_the_next_valence_band_eV": 0.12}, "structure": {"cell": {"a": 7.971}, "sites": [["Pb", "8c", 0.25, 0.25, 0.25], ["Mg", "4a", 0, 0, 0], ["W", "4b", 0.5, 0.5, 0.5], ["O", "24e", 0.2591, 0, 0]], "relaxed_in": "r²SCAN", "starting_structure": "a calculated one from the Materials Project"}, "ground_state": {"method": "r²SCAN", "program": "dft", "energy_above_hull_meV_per_atom": 16, "magnetic_order": "none"}, "notes_on_the_results": {"notes": ["Three bands meet at the conduction bottom.", "The remaining notes are on the crystal's structure and ground state.", "The crystal lies 16 meV per atom above another structure of this formula, a measured one (COD 1001662) in space group Pnma."]}, "run_times": {"this_property": ["r²SCAN single point with band energies, 4 runs (10 atoms, 4×4×4 k-mesh): from 7 s (bands at 22 k-points) to 16 s (bands at 95 k-points) on 4 vCPUs (AMD EPYC), summing to 50 s.", "r²SCAN single point with band energies, 2 runs (10 atoms, 4×4×4 k-mesh, bands at 320 k-points): 8 to 11 s each on 16 vCPUs (AMD EPYC).", "BoltzTraP2, band interpolation and Boltzmann transport (10 atoms, 6 bands, 318 irreducible k-points): 21 s on 4 vCPUs (AMD EPYC).", "Together these used 9.8 vCPU-minutes."]}}